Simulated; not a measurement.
{"formula": "ZrRuRhPt", "space_group": "Pmmm", "property": "Bader charges", "method": {"name": "r²SCAN, with Bader's analysis of the density", "program": "our DFT code", "known_error": "In our tests on over 100 crystals, our DFT code's and VASP's mean charges of an element differed by 0.01 e in the median, and by about 0.3 e at most, in perchlorates, where our DFT code's match a calculation with all the electrons."}, "notes": ["A Bader charge is not an oxidation state: in a salt it's usually smaller, and in an alloy it also counts how the atoms share the space.", "Our own script averages the atoms' charges, and gives any maximum of the density on a bond between two like atoms of a non-metal or metalloid to those atoms.", "Electrons between the atoms, as in an electride, count as an atom's unless the density has a maximum there.", "The values leave out spin–orbit coupling."], "values": {"mean_charges_e": {"Zr": 1.77, "Ru": -0.31, "Rh": -0.49, "Pt": -0.97}, "mean_basin_volumes_Å3": {"Zr": 11.6, "Ru": 15.9, "Rh": 16.0, "Pt": 18.5}}, "structure": {"cell": {"a": 3.9, "b": 3.954, "c": 4.016}, "sites": [["Zr", "1a", 0, 0, 0], ["Ru", "1f", 0.5, 0.5, 0], ["Rh", "1d", 0.5, 0, 0.5], ["Pt", "1g", 0, 0.5, 0.5]], "relaxed_in": "r²SCAN", "starting_structure": "a calculated one from the Alexandria database"}, "ground_state": {"method": "r²SCAN", "program": "our DFT code", "energy_above_hull_meV_per_atom": 58, "magnetic_order": "none"}, "run_times": {"this_property": ["Our DFT code, r²SCAN single point with Bader charges (4 atoms, 3,432 k-points): 52 s on 4 vCPUs (Intel Xeon)."]}}